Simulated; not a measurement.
{"formula": "Sr2CaAs2", "space_group": "Ibam", "property": "lattice thermal conductivity", "of": {"temperature_K": 600}, "method": {"name": "the phonons' Boltzmann equation with three-phonon, four-phonon and isotope scattering, and wave-like tunnelling between branches, on forces from r²SCAN+rVV10", "program": "The DFT code, phono3py 4.13 and FourPhonon 1.3, with our own scripts for the force constants", "known_error": "In our test of r²SCAN near 300 K on 7 crystals with such strongly damped phonons, it was typically a factor of 1.4 from the measured value, and mostly too low."}, "notes": ["Sr and Ca are ordered here on sites with like surroundings, over which a real sample may mix them at random. The conductivity is the ordered model's. Scattering by disorder is left out, so the disordered alloy's may be several times lower, above all where it mixes unlike masses.", "The conductivity is a mean over directions, for the perfect lattice as it is at 0 K, whether or not that survives to this temperature.", "The force constants were fitted to the forces in 128 randomly displaced supercells, with Born charges found by perturbation theory with r²SCAN.", "The strongest bonds set the cubic forces' share, which says little of a loosely held atom.", "The carriers' medians are weighted by the heat that each mode carries, and that of the free path needn't be the product of the other two. These medians follow whichever modes still carry the heat, so more scattering can raise them.", "Branches are counted from the lowest at each wavevector.", "The phonons' mesh has 990 wavevectors, and a listed mode's share of the heat is that of all its equivalent wavevectors together. The modes nearest Γ also stand for the longer waves that the mesh misses, so their shares, and those of the lowest frequencies, depend on the mesh. The four-phonon rates are sampled at random, so the lifetime and share of a mode that is scattered mostly that way can be far off.", "Tunnelling between branches is in the conductivity, and is left out of the shares of the heat and of the medians.", "Wavevectors q are in the reciprocal axes of the conventional cell. After ≡ comes the shortest equivalent one.", "The remaining notes are on the crystal's structure and ground state.", "The gap in r²SCAN+rVV10 is typically 20 to 30% too narrow, by our tests."], "caution": "Some of these results are doubtful; see the notes after them.", "values": {"conductivity_W_per_m_K": 0.85, "conductivity_by_axis_W_per_m_K": {"a": 0.98, "b": 0.69, "c": 0.89}, "isotopically_pure_conductivity_W_per_m_K": 0.85, "conductivity_in_100_nm_grains_W_per_m_K": 0.76, "conductivity_by_axis_within_one_100_nm_grain_W_per_m_K": {"a": 0.85, "b": 0.59, "c": 0.84}, "frequency_below_which_heat_is_carried_in_100_nm_grains_cm-1": {"50%": 79, "90%": 215}, "percent_of_heat_by_the_lowest_three_branches_in_100_nm_grains": 36, "lattice_thermal_diffusivity_mm2_per_s": 0.66, "isochoric_heat_capacity_MJ_per_m3_K": 1.29, "heat_carriers": {"median_free_path_nm": 2.2, "median_speed_km_per_s": 1.9, "median_lifetime_ps": 1.3, "percent_of_heat_capacity_that_carries_half_the_heat": 4.4}, "frequency_below_which_heat_is_carried_cm-1": {"50%": 66, "90%": 212}, "percent_of_heat_by_frequency_cm-1": {"0 to 25": 25, "25 to 50": 18, "50 to 75": 11, "75 to 100": 13, "100 to 125": 9, "125 to 150": 7, "150 to 175": 4, "175 to 200": 3, "200 to 225": 4, "225 to 250": 4, "over 250": 3}, "percent_of_heat_by_branch": {"1": 20, "2": 11, "3": 13, "4": 3, "5": 3, "6": 3, "7 to 30": 46}, "modes_that_carry_the_most_heat": [{"branch": 3, "at": "q = (1/9, 0, 0)", "equivalent_wavevectors": 2, "frequency_cm-1": 20, "speed_km_per_s": 4.1, "lifetime_ps": 30, "percent_of_heat": 3.7}, {"branch": 1, "at": "q = (1/9, 0, 0)", "equivalent_wavevectors": 2, "frequency_cm-1": 10, "speed_km_per_s": 2.1, "lifetime_ps": 100, "percent_of_heat": 3.5}, {"branch": 1, "at": "q = (0, 1/5, 0)", "equivalent_wavevectors": 2, "frequency_cm-1": 12, "speed_km_per_s": 2.1, "lifetime_ps": 83, "percent_of_heat": 3.4}, {"branch": 3, "at": "q = (0, 1/5, 0)", "equivalent_wavevectors": 2, "frequency_cm-1": 25, "speed_km_per_s": 4.5, "lifetime_ps": 13, "percent_of_heat": 2.3}, {"branch": 3, "at": "q = (0, 1/5, 1/11)", "equivalent_wavevectors": 4, "frequency_cm-1": 30, "speed_km_per_s": 4.1, "lifetime_ps": 5.4, "percent_of_heat": 1.3}, {"branch": 1, "at": "q = (0, 0, 1/11)", "equivalent_wavevectors": 2, "frequency_cm-1": 11, "speed_km_per_s": 2.3, "lifetime_ps": 34, "percent_of_heat": 1.3}, {"branch": 2, "at": "q = (1/9, 0, 1/11)", "equivalent_wavevectors": 4, "frequency_cm-1": 15, "speed_km_per_s": 2.3, "lifetime_ps": 18, "percent_of_heat": 1.2}, {"branch": 1, "at": "q = (1/9, 1/5, 1/11)", "equivalent_wavevectors": 8, "frequency_cm-1": 18, "speed_km_per_s": 2.0, "lifetime_ps": 11, "percent_of_heat": 1.1}], "heat_capacity_weighted_anharmonic_linewidth_percent_of_frequency": 6.9, "cubic_forces_at_classical_thermal_displacements_percent_of_harmonic": 26, "four_phonon_percent_of_heat_carrying_phonons_scattering": 23, "tunnelling_percent_of_conductivity": 27}, "structure": {"cell": {"a": 7.843, "b": 12.168, "c": 6.66}, "sites": [["Sr", "8j", 0.1412, 0.3538, 0], ["Ca", "4a", 0, 0, 0.25], ["As", "8j", 0.2485, 0.1109, 0]], "relaxed_in": "r²SCAN+rVV10", "starting_structure": "a calculated one from the Alexandria database"}, "ground_state": {"method": "r²SCAN+rVV10", "program": "dft", "energy_above_hull_meV_per_atom": 56, "magnetic_order": "none"}, "notes_on_the_results": {"notes": ["The conductivity would be 30% higher without four-phonon scattering, and 1% lower in the relaxation-time approximation.", "Our own correction for the longest sound waves, which phono3py's mesh samples poorly, gives 7% of the conductivity.", "The grains' walls are taken to scatter every phonon. The conductivity in grains includes 0.23 W/(m K) of tunnelling, which was calculated again with the walls' scattering added to the modes' widths. The values by axis within one grain include tunnelling.", "Tunnelling isn't calculated again for the mean values without four-phonon scattering and with one isotope of each element, but is held at 0.23 W/(m K).", "By the fitted force constants, the lowest optical mode at Γ is 53 cm⁻¹, moving the atoms mostly along c, with 94% of its kinetic energy on Sr; and the lowest mode of the waves that double the cell, at the zone-boundary point q = (0, 0, 1) ≡ (0, 1, 0), is 33 cm⁻¹, moving the atoms mostly along c, with 96% of its kinetic energy on Sr. Under 40 cm⁻¹ the fit can be off by tens of cm⁻¹, and can hide a weak instability. A mode can be low because its atoms are heavy, so these shares needn't show which atom is held most loosely.", "At 600 K its phonons are strongly damped. Heat then also shifts their frequencies, which is left out, and can change the value by a third or more.", "A separate calculation of its harmonic spectrum, by frozen waves, found no imaginary mode at its own wavevectors.", "The remaining notes are on the crystal's structure and ground state.", "Learned potentials relaxed some other structures of this formula and put them higher, and DFT didn't calculate them, so one may still be lower."]}, "run_times": {"this_property": ["Drawing of randomly displaced supercells: 1 s on 4 vCPUs (AMD EPYC).", "r²SCAN+rVV10 single point, 120 runs: from 7 s (30 atoms, 2×2×2 k-mesh) to 22 s (50 atoms, 2×2×2 k-mesh) on 16 vCPUs (AMD EPYC), summing to 27 min.", "r²SCAN+rVV10 single point, 12 runs (30 atoms, 6 k-points): 19 to 28 s each on 4 vCPUs, summing to 4.8 min.", "r²SCAN DFPT permittivity and Born charges with their ground state (10 atoms, 48 k-points, further k-points of its own for the field's response): 40 s on 16 vCPUs (AMD EPYC).", "phono3py and FourPhonon, phonon Boltzmann transport with three-phonon scattering and randomly sampled four-phonon processes, after a fit of force constants to given forces (10 atoms, 990 three-phonon q-points): 3.5 min on 16 vCPUs (Intel Xeon).", "Together these used 8.5 vCPU-hours."]}}